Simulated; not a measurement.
{"material": "amorphous SiO₂/largely crystalline HfO₂ with an oxide layer of 75% Tm and 25% C", "family": "dipole layers between amorphous silica and largely crystalline hafnia", "design": {"dopant": "Tm", "codopant": "C", "share": 25}, "added_cations_1e14_per_cm2": {"C": 1.81, "Tm": 5.44}, "method": "Learned potentials made this structure. NEP89 quenched the two films, and PET-MAD relaxed them, and then, with every mass set to 25 u, melted the middle of the stack at 5000 K, held it at 3200 K for 4.5 ps, cooled it to 1400 K in 9 ps and then to 100 K, and relaxed it. r²SCAN in our DFT code at 500 eV (PAW, Γ point, dipole correction) then relaxed it for up to 12 steps, towards 0.12 eV/Å. Atoms tagged 0 stayed where the potentials put them, and those tagged 2 moved as one body. The undoped stacks' and crystalline oxides' values were calculated beforehand in our DFT code, with the same PAW files. A threshold shift is the vacuum step of a blank, which is the same stack with a layer of HfO₂, less this stack's. The learned potential is poor for open 4f shells, so it melted Lu in place of Tm, and only the DFT relaxation tells the two apart. There Tm is trivalent, with its 4f electrons held in the core, so their levels are left out of the gap. In trials with C alone, no chain of bonds joined the silica to the hafnia in 12 of 16 cells. The shift of such a cell is that of two separate faces with the oxide between them, and not of a bonded gate stack. About half of the carbon was free CO₂.", "check_against_measurements": "This method missed its check: for six elements, differences between mean shifts were 0.32 V off, where 0.25 was allowed and predicting no change gives 0.44. That supports a large change's direction, and not its size. The other quantities are unchecked. No measured shift was compared for C. No measured shift was compared for Tm.", "limits": "There is no silicon channel, gate metal or fixed charge, and the layer was put at the interface by hand. The potentials have no explicit long-range electrostatics. PET-MAD's energies favour large dipoles more than r²SCAN's do, so it probably exaggerates differences between layers. The slab's free faces can set its gap. The melt's height is fixed by an assumed volume for each oxide, which the added thickness mostly repeats.", "note": "This is one small glass. Its step scatters from glass to glass by 0.6 to 1.2 V, depending on the layer, so only the mean of many is a prediction. A state's shares are as our DFT code divides it among the atoms, and another division would give other shares.", "caution": "Some of these results are doubtful; see the notes after them.", "zero_of_the_shifts": "The blank only adds HfO₂ to HfO₂, which should shift nothing, yet its vacuum step lies 0.26 ± 0.05 V from that of the stack with no layer, for an unknown cause. So the zero of these shifts is unsure by about that much, and those from the blank were mostly more negative than the measured ones.", "threshold_shift_of_all_cells_V": {"mean": -0.318, "standard_error": 0.092, "cells": 124, "mean_from_the_stack_with_no_layer": -0.047}, "r2SCAN": {"vacuum_step_hafnia_less_silica_eV": 1.009, "slab_gap_eV": 2.429, "highest_filled_state_shares": {"O": 0.94, "Si": 0.0, "Hf": 0.03, "Tm": 0.02, "C": 0.0}, "lowest_empty_state_shares": {"O": 0.57, "Si": 0.42, "Hf": 0.0, "Tm": 0.0, "C": 0.0}, "threshold_shift_V": -2.299, "largest_force_left_eV_per_angstrom": 0.113, "dopants": {"C": {"effective_coordination_number": 2.48, "oxygen_bond_angstrom": 1.222, "share_of_its_oxygens_on_Si": 0.0, "share_of_its_oxygens_on_Hf": 0.2}, "Tm": {"effective_coordination_number": 5.39, "oxygen_bond_angstrom": 2.201, "share_of_its_oxygens_on_Si": 0.3, "share_of_its_oxygens_on_Hf": 0.59}}, "Si_O_Si_bridges": 46, "oxygens_on_one_Si": 4, "O_O_bonds": 0}, "structure_from_the_learned_potentials": {"cell_angstrom": [10.5, 10.5, 29.0], "elements": "O O O Si O Si Si Si Si O O O Si O O Si O O Si O Si O O Si O Si O Si O Si O O O O O Si O O Si O Si O O O O O O Si O O O O O O O Si O Si Si Si Si O Si O O O O O Si O O O O Hf O Hf Hf O O O O O O O O O Hf Hf O O O Hf O Hf O O O O Hf O Hf O O O Hf O Hf Hf O O O O Hf Hf Hf O Hf Hf O Hf O O O Hf Hf Hf O O O Hf O Hf O O O O O O O O Hf O O O Tm O C O O O O O O O Tm Tm Tm O O O Tm C O Tm O", "tags": "101001111001011111000011000010001111110101010010000100011110101101010100221221221222211121211122222122112111212212211112111122121221112121111222111111111111111111111", "positions_angstrom": [[0.898, 3.907, 10.206], [8.64, 5.703, 7.4], [2.067, 9.742, 9.003], [5.654, 4.928, 6.591], [6.681, 10.021, 8.7], [5.951, 0.943, 8.969], [0.633, 4.478, 12.906], [2.051, 6.908, 11.926], [1.291, 4.648, 8.933], [6.353, 4.644, 8.037], [8.553, 8.902, 7.282], [0.584, 4.645, 14.475], [1.719, 0.686, 8.381], [7.887, 0.772, 11.889], [7.65, 6.131, 11.617], [9.072, 10.215, 11.473], [4.58, 0.792, 9.85], [10.368, 0.03, 12.347], [2.967, 1.622, 5.812], [2.766, 3.223, 5.501], [8.082, 9.222, 8.779], [2.188, 3.916, 7.87], [7.794, 7.835, 9.604], [1.811, 2.536, 10.932], [8.873, 7.211, 5.253], [7.969, 4.474, 8.247], [9.904, 9.843, 5.241], [2.728, 4.519, 6.455], [9.714, 4.799, 12.19], [0.227, 0.651, 5.782], [0.451, 7.987, 6.623], [4.494, 1.259, 5.319], [7.509, 3.449, 11.921], [9.08, 10.056, 9.815], [8.518, 4.516, 9.748], [2.721, 8.316, 9.302], [1.334, 1.593, 9.658], [6.098, 8.149, 11.666], [8.563, 2.838, 5.859], [3.364, 3.067, 10.625], [8.208, 5.837, 5.83], [6.876, 1.966, 9.834], [2.876, 1.287, 7.406], [5.43, 1.876, 12.057], [8.455, 3.114, 7.473], [5.592, 3.574, 5.725], [1.784, 5.341, 12.131], [9.53, 8.482, 6.069], [0.432, 0.506, 7.398], [6.58, 5.996, 5.782], [1.726, 0.815, 5.12], [1.853, 7.394, 10.362], [4.114, 5.325, 6.716], [0.811, 6.047, 8.409], [7.326, 1.817, 5.444], [7.542, 7.676, 11.209], [2.677, 1.211, 11.873], [4.094, 1.664, 11.159], [4.523, 8.444, 11.677], [1.43, 6.865, 7.157], [6.948, 2.009, 11.461], [1.761, 5.754, 6.006], [8.357, 4.707, 11.364], [1.032, 2.919, 12.401], [8.563, 4.352, 5.174], [3.641, 7.16, 12.294], [5.712, 1.647, 7.558], [4.131, 8.495, 10.068], [5.797, 2.002, 5.987], [8.63, 8.658, 11.994], [2.737, 7.598, 7.787], [9.898, 2.016, 5.478], [8.264, 3.08, 22.067], [9.738, 10.078, 23.451], [9.79, 8.57, 18.981], [9.74, 3.079, 23.451], [1.901, 8.328, 22.348], [6.853, 8.263, 20.314], [0.534, 4.827, 23.819], [3.014, 6.578, 22.063], [7.111, 6.519, 18.223], [5.735, 6.58, 21.87], [8.593, 1.33, 23.88], [3.342, 4.829, 23.878], [8.262, 6.582, 22.067], [7.946, 1.387, 16.085], [5.446, 2.991, 19.684], [0.556, 10.149, 19.281], [0.533, 8.329, 23.822], [5.053, 0.952, 16.788], [5.734, 10.079, 21.87], [2.972, 4.87, 18.576], [4.592, 8.498, 19.149], [5.627, 6.613, 19.645], [0.487, 3.078, 21.863], [5.782, 1.328, 23.826], [3.016, 3.079, 22.063], [8.593, 8.331, 23.88], [4.488, 3.078, 23.453], [1.682, 4.72, 20.178], [7.151, 1.33, 22.355], [3.34, 1.33, 23.877], [1.402, 4.143, 17.325], [10.179, 0.487, 17.586], [7.152, 4.83, 22.353], [6.911, 3.166, 18.339], [3.265, 8.074, 17.541], [5.87, 9.972, 19.722], [0.485, 10.078, 21.864], [4.286, 6.307, 17.995], [0.485, 6.579, 21.865], [8.594, 4.831, 23.879], [3.434, 1.223, 17.698], [7.149, 8.33, 22.357], [1.903, 4.827, 22.348], [1.544, 1.93, 18.793], [0.292, 6.804, 19.675], [8.174, 4.793, 18.637], [2.397, 7.166, 15.862], [4.485, 10.078, 23.454], [1.47, 8.386, 20.275], [9.897, 7.71, 15.843], [4.454, 4.825, 20.027], [0.572, 2.258, 16.916], [1.902, 1.329, 22.347], [9.738, 6.579, 23.451], [9.899, 1.281, 20.046], [5.782, 4.828, 23.824], [9.512, 3.161, 18.101], [4.485, 6.577, 23.454], [5.737, 3.078, 21.869], [8.48, 7.898, 17.37], [1.398, 9.762, 14.593], [1.723, 6.658, 18.283], [3.34, 8.329, 23.876], [9.623, 6.18, 17.907], [0.533, 1.33, 23.819], [3.975, 3.169, 18.163], [9.613, 4.91, 20.066], [7.167, 9.891, 18.072], [0.198, 3.181, 19.827], [3.013, 10.079, 22.064], [8.262, 10.08, 22.067], [5.781, 8.329, 23.829], [3.04, 8.51, 14.352], [8.636, 10.389, 14.646], [8.836, 0.968, 15.283], [2.312, 9.896, 18.105], [4.176, 9.572, 12.734], [6.93, 1.293, 20.219], [1.183, 7.692, 13.002], [2.16, 1.657, 15.919], [8.142, 4.741, 16.061], [6.933, 4.899, 20.243], [8.256, 1.341, 18.446], [6.29, 9.979, 16.019], [0.698, 5.988, 16.25], [9.952, 1.666, 15.092], [4.322, 8.932, 16.044], [6.499, 5.114, 14.478], [1.333, 1.125, 13.809], [7.306, 4.936, 15.273], [4.46, 1.062, 19.542], [10.128, 8.777, 14.041], [7.275, 8.169, 15.909]]}, "structure_after_r2SCAN": {"cell_angstrom": [10.5, 10.5, 29.0], "elements": "O O O Si O Si Si Si Si O O O Si O O Si O O Si O Si O O Si O Si O Si O Si O O O O O Si O O Si O Si O O O O O O Si O O O O O O O Si O Si Si Si Si O Si O O O O O Si O O O O Hf O Hf Hf O O O O O O O O O Hf Hf O O O Hf O Hf O O O O Hf O Hf O O O Hf O Hf Hf O O O O Hf Hf Hf O Hf Hf O Hf O O O Hf Hf Hf O O O Hf O Hf O O O O O O O O Hf O O O Tm O C O O O O O O O Tm Tm Tm O O O Tm C O Tm O", "tags": "101001111001011111000011000010001111110101010010000100011110101101010100221221221222211121211122222122112111212212211112111122121221112121111222111111111111111111111", "positions_angstrom": [[0.881, 3.888, 10.165], [8.64, 5.703, 7.4], [2.081, 9.744, 8.991], [5.654, 4.928, 6.591], [6.681, 10.021, 8.7], [6.001, 0.962, 8.964], [0.722, 4.436, 12.801], [2.109, 6.851, 11.871], [1.284, 4.65, 8.92], [6.353, 4.644, 8.037], [8.553, 8.902, 7.282], [0.669, 4.495, 14.365], [1.719, 0.686, 8.381], [7.888, 0.728, 11.799], [7.665, 6.116, 11.604], [9.112, 10.203, 11.396], [4.633, 0.818, 9.823], [10.459, 0.018, 12.146], [2.967, 1.622, 5.812], [2.766, 3.223, 5.501], [8.082, 9.222, 8.779], [2.188, 3.916, 7.87], [7.8, 7.821, 9.573], [1.85, 2.538, 10.859], [8.873, 7.211, 5.253], [7.969, 4.474, 8.247], [9.904, 9.843, 5.241], [2.728, 4.519, 6.455], [9.831, 4.905, 12.093], [0.227, 0.651, 5.782], [0.451, 7.987, 6.623], [4.494, 1.259, 5.319], [7.673, 3.422, 11.916], [9.106, 10.059, 9.742], [8.543, 4.53, 9.729], [2.748, 8.32, 9.282], [1.314, 1.602, 9.62], [6.131, 8.158, 11.625], [8.563, 2.838, 5.859], [3.391, 3.102, 10.52], [8.208, 5.837, 5.83], [6.938, 2.007, 9.787], [2.876, 1.287, 7.406], [5.488, 1.987, 11.981], [8.455, 3.114, 7.473], [5.592, 3.574, 5.725], [1.93, 5.264, 12.056], [9.53, 8.482, 6.069], [0.432, 0.506, 7.398], [6.58, 5.996, 5.782], [1.726, 0.815, 5.12], [1.914, 7.358, 10.312], [4.114, 5.325, 6.716], [0.811, 6.047, 8.409], [7.326, 1.817, 5.444], [7.568, 7.661, 11.182], [2.745, 1.237, 11.751], [4.157, 1.732, 11.094], [4.561, 8.47, 11.586], [1.43, 6.865, 7.157], [7.024, 2.03, 11.421], [1.761, 5.754, 6.006], [8.44, 4.727, 11.351], [1.042, 2.879, 12.285], [8.563, 4.352, 5.174], [3.688, 7.189, 12.219], [5.712, 1.647, 7.558], [4.187, 8.502, 9.977], [5.797, 2.002, 5.987], [8.666, 8.65, 11.919], [2.737, 7.598, 7.787], [9.898, 2.016, 5.478], [8.491, 2.922, 21.677], [9.964, 9.92, 23.061], [9.964, 8.457, 18.637], [9.966, 2.921, 23.061], [2.127, 8.17, 21.958], [7.107, 8.089, 19.901], [0.76, 4.669, 23.429], [3.24, 6.42, 21.674], [7.257, 6.368, 17.805], [5.961, 6.422, 21.48], [8.819, 1.172, 23.49], [3.568, 4.671, 23.488], [8.489, 6.424, 21.678], [8.058, 1.385, 15.809], [5.641, 2.8, 19.304], [0.764, 10.06, 18.888], [0.76, 8.171, 23.432], [5.085, 0.902, 16.039], [5.96, 9.921, 21.48], [3.2, 4.698, 18.253], [4.756, 8.313, 18.916], [5.833, 6.437, 19.294], [0.714, 2.92, 21.473], [6.008, 1.17, 23.437], [3.242, 2.921, 21.673], [8.82, 8.173, 23.49], [4.714, 2.92, 23.064], [1.923, 4.514, 19.838], [7.377, 1.172, 21.965], [3.567, 1.172, 23.487], [1.535, 3.973, 17.129], [10.322, 0.331, 17.19], [7.379, 4.672, 21.964], [7.077, 3.012, 17.975], [3.446, 7.913, 17.323], [6.071, 9.781, 19.375], [0.711, 9.92, 21.474], [4.49, 6.148, 17.676], [0.712, 6.421, 21.475], [8.82, 4.673, 23.489], [3.634, 1.085, 17.225], [7.375, 8.172, 21.967], [2.129, 4.669, 21.958], [1.719, 1.696, 18.411], [0.451, 6.712, 19.338], [8.359, 4.646, 18.265], [2.602, 7.019, 15.607], [4.711, 9.92, 23.064], [1.68, 8.262, 19.866], [10.192, 7.647, 15.731], [4.668, 4.634, 19.681], [0.716, 2.135, 16.599], [2.128, 1.171, 21.958], [9.965, 6.421, 23.061], [10.08, 1.158, 19.656], [6.009, 4.67, 23.434], [9.663, 3.027, 17.729], [4.712, 6.419, 23.064], [5.963, 2.92, 21.48], [8.623, 7.789, 17.08], [1.412, 9.671, 14.426], [1.913, 6.486, 17.991], [3.567, 8.171, 23.486], [9.767, 6.053, 17.595], [0.759, 1.172, 23.429], [4.165, 3.0, 17.785], [9.815, 4.756, 19.701], [7.303, 9.747, 17.663], [0.423, 3.077, 19.447], [3.239, 9.921, 21.674], [8.488, 9.922, 21.677], [6.007, 8.171, 23.439], [3.121, 8.489, 14.236], [8.677, 10.413, 14.327], [8.918, 0.98, 14.977], [2.515, 9.768, 17.691], [4.2, 9.636, 12.584], [7.11, 1.123, 19.842], [1.164, 7.586, 12.895], [2.288, 1.605, 15.538], [7.999, 4.675, 15.67], [7.15, 4.769, 19.858], [8.441, 1.202, 18.103], [6.462, 9.882, 15.638], [0.885, 5.875, 16.049], [10.044, 1.637, 14.784], [4.551, 8.753, 15.844], [6.019, 5.188, 14.569], [1.434, 1.017, 13.601], [6.994, 4.945, 15.134], [4.72, 0.85, 18.998], [10.1, 8.683, 13.964], [7.668, 8.132, 15.417]]}, "notes_on_the_results": {"known_limit": "Where our DFT code holds a lanthanide's 4f shell in the core, it uses pslibrary's PAW files with an added f projector. That projector was set by agreement with VASP, so a repeat in VASP isn't wholly independent. "}, "run_times": ["melt and quench of 2 cells with the learned potential PET-MAD, 64 runs (165 atoms): 2,733 to 6,020 s each on 4 vCPUs (AMD EPYC).", "r²SCAN relaxation in our DFT code, 126 runs (165 atoms): 150 to 1,183 s each on 16 vCPUs (AMD EPYC, Intel Xeon).", "HSE06 single point in our DFT code, 4 runs (165 atoms): 540 to 1,807 s each on 16 vCPUs (AMD EPYC, Intel Xeon)."]}